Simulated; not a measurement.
{"formula": "LaPdScTe3", "space_group": "P2_1/m", "property": "band gap", "method": {"name": "HSE06, without phonons or spin–orbit coupling, but for the values that name the coupling", "program": "dft", "known_error": "In our tests HSE06 closed several narrow gaps, of up to 0.3 eV, and an optical one of 0.75 eV. A zero can also be false where the real crystal has a lower symmetry."}, "notes": ["The calculation keeps the crystal's symmetry, so it could miss a gap that needs orbitals or charges to order, or atoms to pair."], "caution": "The crystal's structure or ground state is in some doubt; see the notes after the results.", "structure": {"cell": {"a": 7.901, "b": 4.207, "c": 10.08, "beta": 104}, "sites": [["La", "2e", 0.2206, 0.25, 0.296], ["Pd", "2e", 0.0833, 0.25, 0.5949], ["Sc", "2e", 0.6898, 0.25, 0.1758], ["Te", "2e", 0.0725, 0.25, 0.859], ["Te", "2e", 0.5788, 0.25, 0.8649], ["Te", "2e", 0.7141, 0.25, 0.4592]], "relaxed_in": "r²SCAN+rVV10", "starting_structure": "a calculated one from the Alexandria database"}, "values": {"band_gap_eV": 0.0, "band_gap_with_spin_orbit_eV": 0.0}, "ground_state": {"method": "r²SCAN+rVV10", "program": "dft", "energy_above_hull_meV_per_atom": 7, "band_gap_eV": 0.0, "band_gap_with_spin_orbit_eV": 0.0, "magnetic_order": "none"}, "notes_on_the_results": {"notes": ["The valence and conduction bands overlap, by at least 0.07 eV.", "When HSE06 is made self-consistent with spin–orbit coupling, any gap is still under 0.05 eV.", "The remaining notes are on the crystal's structure and ground state.", "The ground state's bands, in r²SCAN+rVV10, touch or overlap only slightly, and that functional can close a real gap."]}, "run_times": {"this_property": ["HSE06 single point with band energies (12 atoms, 48 k-points, bands at 4 k-points): 5.7 min on 16 vCPUs (AMD EPYC).", "HSE06 single point (12 atoms, 48 k-points): 4.5 min on 16 vCPUs (AMD EPYC).", "HSE06+SOC single point with band energies (12 atoms, 48 k-points, bands at 3 k-points): 2.4 h on 16 vCPUs (Intel Xeon).", "Together these used 41 vCPU-hours."]}}